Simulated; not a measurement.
{"formula": "CsRa2Nb3O10", "space_group": "P4/mmm", "property": "relaxed structure and formation energy", "method": {"name": "r²SCAN", "program": "dft", "known_error": "On oxides and halides in our tests, it missed measured formation enthalpies by 0.07 eV per atom and volumes by 1% on average."}, "notes": ["A learned potential took the relaxation's first steps, and DFT finished it. No distortion of lower symmetry was looked for, except any that an order of spins or orbitals brings, so the crystal may be unstable against one.", "The values with spin–orbit coupling rest on a further run, with no atom moved. All the others leave it out.", "The hull is built from a list of measured and predicted phases of these elements, in the same method. Most of those were relaxed by a learned potential and then loosely by DFT, which in a few left the potential's cell as it was.", "In our tests the cohesive energies of 22 transition metals missed by 0.4 eV per atom on average, and a compound carries its elements' errors in proportion.", "A label such as Nb1 counts that element's sites, in the structure's order.", "The formation energy is relative to bcc Cs, bcc Ra, bcc Nb and O₂ molecules.", "Our list of phases has no other structure of this formula, so none was compared.", "Nearly all the compounds of Ra from which the hull is built are copies of like elements' compounds, so a missing competing phase is likelier than usual.", "Radium has no stable isotope, so this crystal is radioactive.", "The gap in r²SCAN is typically 20 to 30% too narrow, by our tests.", "With spin–orbit coupling a gap in r²SCAN is usually too narrow, so it needn't be nearer the real one than the gap without."], "values": {"formation_energy_eV_per_atom": -2.985, "energy_above_hull_meV_per_atom": 9, "cohesive_energy_eV_per_atom": 6.19, "band_gap_eV": 1.96, "gap_is_direct": false, "least_direct_gap_eV": 2.31, "density_g_per_cm3": 6.6, "volume_Å3_per_atom": 16.09, "magnetic_order": "none", "formation_energy_with_spin_orbit_eV_per_atom": -2.985, "band_gap_with_spin_orbit_eV": 1.85, "least_direct_gap_with_spin_orbit_eV": 2.13, "dimensions_of_bonding": 3, "is_polar": false, "nearest_neighbours_Å": {"Nb–O": 1.75, "Ra–O": 2.84, "Cs–O": 3.21}, "neighbours": {"Cs": "8 O at 3.21 Å [distorted CsO₈ cube]", "Ra": "12 O (4 at 2.84, 4 at 2.87 and 4 at 3.07 Å) [RaO₁₂ cuboctahedron]", "Nb1": "6 O (2 at 1.97 and 4 at 1.99 Å) [NbO₆ octahedron]", "Nb2": "6 O (1 at 1.75, 4 at 2.03 and 1 at 2.84 Å) [NbO₅ square pyramid]", "O1": "2 Nb at 1.99 Å (180° apart) and 4 Ra at 3.07 Å", "O2": "1 Nb at 1.75 Å and 4 Cs at 3.21 Å", "O3": "2 Nb at 1.97 and 2.84 Å and 4 Ra at 2.84 Å", "O4": "2 Nb at 2.03 Å (157° apart) and 2 Ra at 2.87 Å"}, "shortest_distances_of_other_pairs_Å": {"Ra–Nb": 3.66, "Cs–Cs": 3.98, "Ra–Ra": 3.98, "Nb–Nb": 3.98}, "lowest_mixture_of_other_formulas": [{"formula": "Ra5Nb4O15", "space_group": "P-3m1", "share_of_atoms": 0.5, "formation_energy_eV_per_atom": -3.122, "structure_is_by_analogy": true}, {"formula": "CsNbO3", "space_group": "P2_1/c", "share_of_atoms": 0.312, "formation_energy_eV_per_atom": -2.732, "structure_is_from": "the Materials Project"}, {"formula": "RaNb2O6", "space_group": "C222_1", "share_of_atoms": 0.188, "formation_energy_eV_per_atom": -3.088, "structure_is_by_analogy": true}], "energy_above_that_mixture_meV_per_atom": 9}, "structure": {"cell": {"a": 3.983, "c": 16.223}, "sites": [["Cs", "1a", 0, 0, 0], ["Ra", "2g", 0, 0, 0.3557], ["Nb", "1d", 0.5, 0.5, 0.5], ["Nb", "2h", 0.5, 0.5, 0.2032], ["O", "2e", 0, 0.5, 0.5], ["O", "2h", 0.5, 0.5, 0.0955], ["O", "2h", 0.5, 0.5, 0.3785], ["O", "4i", 0, 0.5, 0.2281]], "relaxed_in": "r²SCAN", "before_relaxation": {"source": "a guess, made by putting other elements into another crystal's structure, with its cell estimated from like compounds, by learned potentials and a fit to DFT's volumes", "space_group": "P4/mmm", "cell": {"a": 3.996, "c": 15.927}, "sites": [["Cs", "1a", 0, 0, 0], ["Ra", "2g", 0, 0, 0.3564], ["Nb", "1d", 0.5, 0.5, 0.5], ["Nb", "2h", 0.5, 0.5, 0.2039], ["O", "2e", 0, 0.5, 0.5], ["O", "2h", 0.5, 0.5, 0.0941], ["O", "2h", 0.5, 0.5, 0.3762], ["O", "4i", 0, 0.5, 0.2291]]}}, "notes_on_the_results": {"notes": ["Through its 12 O, Ra shares faces with 5 Ra and 8 Nb, and corners with 8 Ra. Through its 6 O, Nb1 shares faces with 8 Ra, and corners with 6 Nb (Nb–O–Nb 180°). Through its 6 O, Nb2 shares faces with 4 Ra, and corners with 5 Nb (Nb–O–Nb 157 to 180°). That count leaves out Cs.", "The relaxed crystal is itself among the listed phases, one built by analogy with a form of CsBa₂Nb₃O₁₀.", "No moments survive from a start with parallel spins.", "The band gap is indirect, from A to Z. The least direct gap lies at Z."]}, "run_times": {"relaxation_and_ground_state": ["The learned potential PET-MAD, first guess at the structure, which DFT may not use (16 atoms): 16 s on 4 vCPUs (Intel Xeon).", "r²SCAN single point, 3 runs (16 atoms): from 14 s (196 k-points) to 41 s (32 k-points, spin-polarised) on 4 vCPUs, summing to 70 s.", "r²SCAN relaxation (16 atoms, 32 k-points, 8 steps): 51 s on 4 vCPUs (Intel Xeon).", "r²SCAN single point with band energies, 6 runs (16 atoms, 32 k-points): from 7 s (bands at 8 k-points) to 13 s (bands at 41 k-points) on 4 vCPUs, summing to 57 s.", "r²SCAN+SOC single point with band energies, 2 runs (16 atoms, 32 k-points): 41 s (bands at 12 k-points) and 2.3 min (with a search for the band edges over many further k-points) on 16 vCPUs.", "Together these used 60 vCPU-minutes."]}}